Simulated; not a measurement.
{"formula": "Zr4MnNi", "space_group": "I422", "property": "magnetic ground state among collinear orders", "method": {"name": "r²SCAN", "program": "dft", "known_error": "On metals of V to Ni other than oxides and halides in our tests, it told rightly whether a magnet has a net moment or is an antiferromagnet in 82 of 96, made strong magnets' net moments 14% too large on average, and gave moments to 13 of 22 that have no magnetic order. Its competing phases and elements may have used any of our builds. Put on one zero, their energies agreed within 0.13 meV per atom in nine of ten, but about one magnetic run in fifty ended in another state."}, "notes": ["The moments are spins alone, and a site's is that within a sphere whose radius is about 0.4 of its atom's shortest bond.", "Plain r²SCAN's moments in the antiferromagnetic metals that we tested were about right where the measured ones are large, but 1 to 2 μB too high where those are about 2 μB or less. Plain r²SCAN also gives moments, small or large, to many metals that have no magnetic order."], "caution": "Some of these results are doubtful; see the notes after them.", "values": {"magnetic_order": "antiferromagnetic", "kind_of_order_is_decided_in_this_method": true, "net_moment_μB_per_formula_unit": 0.0, "site_moments_μB": {"Zr": [0.27, -0.27, 0.0], "Mn": [3.07, -3.07]}, "list_of_orders": [{"order": "the ground state's order (spins opposed in none of the Mn–Mn pairs at 5.27 Å, half at 5.36 Å and all at 6.60 Å)", "energy_meV_per_magnetic_atom": -0.3}, {"order": "parallel spins", "energy_meV_per_magnetic_atom": 0}, {"order": "spins opposed in none of the Mn–Mn pairs at 5.27 Å, 1/4 at 5.36 Å and half at 6.60 Å", "energy_meV_per_magnetic_atom": 6.0}, {"order": "spins opposed in none of the Mn–Mn pairs at 5.27 Å, half at 5.36 Å and half at 6.60 Å", "energy_meV_per_magnetic_atom": 13.2}, {"order": "spins opposed in all of the Mn–Mn pairs at 5.27 Å, half at 5.36 Å and all at 6.60 Å", "energy_meV_per_magnetic_atom": 23}]}, "structure": {"cell": {"a": 6.61, "c": 5.274}, "sites": [["Zr", "8j", 0.3371, 0.8371, 0.25], ["Mn", "2a", 0, 0, 0], ["Ni", "2b", 0, 0, 0.5]], "relaxed_in": "r²SCAN", "starting_structure": "a calculated one from the Alexandria database"}, "ground_state": {"method": "r²SCAN", "program": "dft", "energy_above_hull_meV_per_atom": 52}, "notes_on_the_results": {"notes": ["By their coarse meshes of k-points, the list's energies can be several meV off.", "Spins are parallel out to 5.27 Å, and opposed in half of the Mn–Mn pairs at 5.37 Å and in all at 6.61 Å. The spins form alternating (110) layers, 4.7 Å apart.", "This is the lowest state found from eight collinear starts. The list's distances and energies, per Mn, are from rougher runs with fewer k-points, on the structure relaxed from parallel spins. With the two compared states relaxed and with the full k-points, this state lies 13.3 meV per Mn below parallel spins. The list leaves out further states, from +39 up.", "In its magnetic order, a distortion strains the crystal by up to 1.8% and shifts atoms by up to 0.03 Å, which is averaged out in the structure that is given."]}}